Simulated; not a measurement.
{"formula": "Pb2B2S5", "space_group": "P4_12_12", "property": "band gap", "method": {"name": "HSE06, without phonons or spin–orbit coupling, but for the values that name the coupling", "program": "dft", "known_error": "In our tests on 56 compounds of Tl, Pb or Bi, HSE06 without spin–orbit coupling missed the measured gap by 0.5 eV on average, and was usually too wide."}, "notes": ["HSE06's band edges were sought on its k-mesh, at points where the ground state's bands lie at or near their edges, and where its own levels pointed to a narrower gap. So a place that symmetry doesn't fix is usually taken from those bands, and is only rough.", "The change that spin–orbit coupling makes to the gap is from HSE06 made self-consistent with it.", "HSE06's band edges weren't searched for again with the coupling, so its gap with that may really be narrower.", "In our tests on 16 gaps under 4 eV, HSE06 with the coupling was 0.2 eV narrower than measured on average, and it can be 1 eV narrower in an ionic crystal.", "Coordinates of k are in the reciprocal axes of the conventional cell."], "caution": "The crystal's structure or ground state is in some doubt; see the notes after the results.", "values": {"band_gap_eV": 2.39, "gap_type": "indirect", "valence_top_at": "near k = (0, 0, 0.33)", "conduction_bottom_at": "X", "least_direct_gap_eV": 2.47, "least_direct_gap_at": "Γ", "band_gap_with_spin_orbit_eV": 1.97, "least_direct_gap_with_spin_orbit_eV": 2.01}, "structure": {"cell": {"a": 9.702, "c": 15.662}, "sites": [["Pb", "8b", 0.0491, 0.3537, 0.0876], ["Pb", "8b", 0.0575, 0.7663, 0.07], ["B", "8b", 0.068, 0.0942, 0.8157], ["B", "8b", 0.0741, 0.7718, 0.8192], ["S", "4a", 0.4016, 0.4016, 0], ["S", "4a", 0.7356, 0.7356, 0], ["S", "8b", 0.066, 0.934, 0.6098], ["S", "8b", 0.0717, 0.2515, 0.8885], ["S", "8b", 0.0737, 0.6157, 0.8955], ["S", "8b", 0.0947, 0.235, 0.2517]], "relaxed_in": "r²SCAN", "starting_structure": "a calculated one from the Materials Project"}, "ground_state": {"method": "r²SCAN", "program": "dft", "energy_above_hull_meV_per_atom": 0, "band_gap_eV": 1.99, "band_gap_with_spin_orbit_eV": 1.58, "magnetic_order": "none"}, "notes_on_the_results": {"notes": ["The remaining notes are on the crystal's structure and ground state.", "The ground state's band edges weren't searched for again with spin–orbit coupling, so its gap with that may be too wide."]}, "run_times": {"this_property": ["HSE06 single point with band energies, 2 runs (72 atoms, 4 k-points): 77 s (bands at 3 k-points) and 2.5 min (bands at 4 k-points) on 32 vCPUs (Intel Xeon).", "HSE06+SOC single point with band energies (72 atoms, 4 k-points, bands at 3 k-points): 15 min on 32 vCPUs (Intel Xeon).", "Together these used 9.8 vCPU-hours."]}}